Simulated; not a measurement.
{"formula": "Ti3AlC", "space_group": "Pm-3m", "property": "optical response and colour of a metal", "method": {"name": "r²SCAN", "program": "dft", "known_error": "In our tests on 21 metals, its reflectance near 633 nm missed the measured one by 4 percentage points in the median, but by 19 to 28 in copper, TiN and AuAl₂, and in an earlier test by 38 in VN."}, "notes": ["The spectrum is that of independent particles, without local fields or spin–orbit coupling. The free electrons' damping isn't calculated, but taken as 0.1 eV. The transitions between bands are smeared by 0.1 eV, and their lifetimes, which would smooth peaks and dips, are left out.", "A reflectance is a flat surface's at normal incidence, and the colour is that of its mirror reflection in daylight. They and ε are means over polarisations. The film is free-standing and has that mean ε, and the sunlight is AM1.5G. The sphere is far smaller than the wavelength, and a value for a range is a mean over photon energy.", "The lowest plasmon is taken as the first energy at which ε₁ rises through zero with an ε₂ under 2, or under 5 if that zero is sharp. The strongest peak of energy loss can lie far higher. Over 8 eV ε₁ often grazes zero, so the plasmon can be many eV wide, and another zero could have counted. Its energy hasn't been tested against measurement."], "values": {"unscreened_plasma_energy_of_free_electrons_eV": 3.13, "lowest_plasmon_eV": 17.05, "interband_onset_eV": null, "reflectance_percent": {"450 nm": 56, "550 nm": 55, "633 nm": 49, "650 nm": 48}, "permittivity_at_633_nm": {"ε1": 19, "ε2": 19}, "interband_ε2": {"0.5 eV": 23, "0.75 eV": 23, "1 eV": 18, "1.25 eV": 16, "1.5 eV": 13, "2 eV": 20, "3 eV": 16, "5 eV": 9.7}, "colour_CIELAB": {"L*": 79, "a*": -5, "b*": -2, "C*": 5}, "sunlight_absorbed_by_an_opaque_piece_percent": 50, "daylight_through_a_10_nm_film_percent": 15, "absorption_of_a_small_sphere_in_water_um2_per_um3": {"400 to 700 nm": 10, "700 to 1350 nm": 4.9}, "mean_interband_ε2_from_800_to_2500_nm": 19}, "structure": {"cell": {"a": 4.167}, "sites": [["Ti", "3c", 0, 0.5, 0.5], ["Al", "1a", 0, 0, 0], ["C", "1b", 0.5, 0.5, 0.5]], "relaxed_in": "r²SCAN", "starting_structure": "a calculated one from the Materials Project"}, "ground_state": {"method": "r²SCAN", "program": "dft", "energy_above_hull_meV_per_atom": 0, "magnetic_order": "none"}, "notes_on_the_results": {"notes": ["The mean ε₁ first rises through zero at 0.56 eV, but with an ε₂ of 29 that is too damped to count as a plasmon. The lowest zero that is sharp, or has little loss, is the plasmon at 17.05 eV.", "Up to 8 eV, the mean ε₂ of the transitions between bands has local peaks of 24 at 0.6 eV, 32 at 2.4 eV, 12 at 5.2 eV and 16 at 6.0 eV. It is already over 1 at 0.3 eV, the lowest energy that is looked at, so no onset is given. A clear window, in which it stays under 1 just above the plasmon, is looked for only where the plasmon lies under 5 eV.", "Between 0.5 and 5 eV, a small sphere of it in water absorbs with its most prominent peak at 3.96 eV, where its cross-section for each volume is 58 μm² per μm³ and ε is −2.3 + 7.2i. The sphere's plasmon needs ε₁ near −3.5 and a small ε₂."]}, "run_times": {"this_property": ["r²SCAN single point with independent-particle optics (5 atoms, 864 k-points, 38 empty bands): 47 s on 4 vCPUs (AMD EPYC)."]}}